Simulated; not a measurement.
{"formula": "Ba3RhAg", "space_group": "P2_1/m", "property": "relaxed structure and formation energy", "method": {"name": "r²SCAN", "program": "dft", "known_error": "On alloys and other crystals with few anions or none in our tests, it missed measured formation enthalpies by 0.05 eV per atom and volumes by 1.5% on average. Its competing phases and elements may have used any of our builds. Put on one zero, their energies agreed within 0.13 meV per atom in nine of ten, but about one magnetic run in fifty ended in another state."}, "notes": ["The hull is built from a list of measured and predicted phases of these elements, in the same method. Most of those were relaxed by a learned potential and then loosely by DFT, which in a few left the potential's cell as it was.", "In our tests the cohesive energies of 22 transition metals missed by 0.4 eV per atom on average, and a compound carries its elements' errors in proportion.", "The states at the Fermi level are averaged over about 0.1 eV.", "A label such as Ba1 counts that element's sites, in the structure's order.", "The formation energy is relative to bcc Ba, fcc Rh and fcc Ag.", "Our list of phases has no other structure of this formula, so none was compared."], "caution": "Some of these results are doubtful; see the notes after them.", "structure": {"cell": {"a": 8.998, "b": 4.884, "c": 9.278, "beta": 113.76}, "sites": [["Ba", "2e", 0.0734, 0.25, 0.2308], ["Ba", "2e", 0.3021, 0.25, 0.8991], ["Ba", "2e", 0.6591, 0.25, 0.4227], ["Rh", "2e", 0.031, 0.25, 0.5385], ["Ag", "2e", 0.6631, 0.25, 0.8241]], "relaxed_in": "r²SCAN", "before_relaxation": {"source": "a calculated one from the Alexandria database", "space_group": "P2_1/m", "cell": {"a": 9.084, "b": 4.722, "c": 9.515, "beta": 110.09}, "sites": [["Ba", "2e", 0.079, 0.25, 0.2412], ["Ba", "2e", 0.3053, 0.25, 0.9165], ["Ba", "2e", 0.6635, 0.25, 0.418], ["Rh", "2e", 0.0439, 0.25, 0.5558], ["Ag", "2e", 0.6403, 0.25, 0.8009]]}}, "values": {"formation_energy_eV_per_atom": -0.185, "energy_above_hull_meV_per_atom": 59, "cohesive_energy_eV_per_atom": 3.07, "band_gap_eV": 0.0, "states_at_fermi_level_per_eV_per_atom": 0.61, "unenhanced_sommerfeld_coefficient_mJ_per_K2_per_mol_of_atoms": 1.44, "density_g_per_cm3": 5.54, "volume_Å3_per_atom": 37.32, "magnetic_order": "antiferromagnetic", "kind_of_order_is_decided_in_this_method": false, "net_moment_μB_per_formula_unit": 0.0, "dimensions_of_bonding": 3, "is_polar": false, "nearest_neighbours_Å": {"Rh–Rh": 2.54, "Ba–Rh": 3.03, "Ba–Ag": 3.47}, "neighbours": {"Ba1": "3 Rh (1 at 3.03 and 2 at 3.61 Å), 3 Ag (2 at 3.58 and 1 at 4.08 Å) and 4 Ba (2 at 3.94 and 2 at 3.98 Å)", "Ba2": "1 Rh at 3.25 Å, 3 Ag (2 at 3.47 and 1 at 3.59 Å) and 6 Ba (2 at 3.94, 2 at 3.98 and 2 at 4.10 Å)", "Ba3": "3 Rh (1 at 3.08 and 2 at 3.61 Å), 3 Ag (1 at 3.71 and 2 at 3.78 Å) and 4 Ba at 3.98 Å", "Rh": "2 Rh at 2.54 Å (148° apart) and 7 Ba at 3.03 to 3.61 Å", "Ag": "9 Ba at 3.47 to 4.08 Å"}, "lowest_mixture_of_other_formulas": [{"formula": "Ba3Rh", "space_group": "C2/m", "share_of_atoms": 0.6, "formation_energy_eV_per_atom": -0.224, "structure_is_by_analogy": true}, {"formula": "BaAg2", "space_group": "P6/mmm", "share_of_atoms": 0.3, "formation_energy_eV_per_atom": -0.291, "structure_is_from": "the Materials Project"}, {"formula": "BaRh", "space_group": "R-3m", "share_of_atoms": 0.1, "formation_energy_eV_per_atom": -0.223, "structure_is_from": "Alexandria"}], "energy_above_that_mixture_meV_per_atom": 59}, "notes_on_the_results": {"notes": ["DFT reaches this structure both by itself and after a learned potential has taken the relaxation's first steps. No distortion of lower symmetry was looked for, except any that an order of spins or orbitals brings, so the crystal may be unstable against one.", "The BaAg₂ in the mixture lies 7 meV per atom below a measured form, which is in space group Imma (COD 2009180).", "The magnetic order is undecided, since the lowest states are too close to rank with confidence. DFT often gives a metal weak moments that the real one lacks, so this one's may not be real."]}, "run_times": {"relaxation_and_ground_state": ["The learned potential PET-MAD, first guess at the structure, which DFT may not use (10 atoms): 15 s on 4 vCPUs (AMD EPYC).", "r²SCAN single point, 4 runs (10 atoms): from 10 s (80 k-points, light settings) to 27 s (32 k-points, spin-polarised) on 4 vCPUs, summing to 79 s.", "r²SCAN single point, 29 runs (spin-polarised, light settings): from 9 s (10 atoms, 80 k-points) to 2.1 min (20 atoms, 48 k-points) on 16 vCPUs, summing to 20 min.", "r²SCAN relaxation, 8 runs: from 19 s (10 atoms, 48 k-points, spin-polarised, 4 steps) to 4.1 min (20 atoms, 120 k-points, spin-polarised, 6 steps) on 16 vCPUs, summing to 15 min.", "r²SCAN single point with band energies (20 atoms, 120 k-points, bands at 124 k-points, spin-polarised): 2.8 min on 16 vCPUs (AMD EPYC).", "Together these used 10 vCPU-hours."]}}